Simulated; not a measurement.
{"formula": "Cs3Sr2Br4Cl3", "space_group": "Imm2", "property": "spin–orbit splittings at the band edges", "method": {"name": "r²SCAN with spin–orbit coupling", "program": "dft", "known_error": "In our tests on 11 semiconductors with no atom heavier than tellurium, r²SCAN's split-off energies were typically 5% under the measured ones (in Carrier and Wei, arXiv:cond-mat/0403409), while its gaps are usually too narrow, and its spin splittings have had only one test against measurement (Sakano et al., arXiv:1205.3005)."}, "notes": ["The bands, and so the gap, were made self-consistent with spin–orbit coupling, with no atom moved.", "The remaining notes are on the crystal's structure and ground state.", "The gap of a halide in r²SCAN+rVV10 is typically 25 to 35% too narrow, by our tests."], "structure": {"cell": {"a": 5.607, "b": 29.138, "c": 5.892}, "sites": [["Cs", "2a", 0, 0, 0], ["Cs", "4d", 0, 0.1797, 0.0435], ["Sr", "4d", 0, 0.4027, 0.0408], ["Br", "4d", 0, 0.3005, 0.0386], ["Br", "4d", 0, 0.4088, 0.5418], ["Cl", "2b", 0, 0.5, 0.0542], ["Cl", "4d", 0, 0.0954, 0.5502]], "relaxed_in": "r²SCAN+rVV10", "starting_structure": "a calculated one from the Alexandria database"}, "values": {"r²SCAN_gap_without_the_coupling_eV": 5.18, "r²SCAN_gap_with_the_coupling_eV": 5.09, "valence_top_at": "Γ", "conduction_bottom_at": "Γ", "valence_spin_splitting_meV": 0, "valence_spin_splitting_coefficient_α_eV_Å": "under 0.05", "conduction_spin_splitting_meV": 0, "conduction_spin_splitting_coefficient_α_eV_Å": "under 0.05"}, "ground_state": {"method": "r²SCAN+rVV10", "program": "dft", "energy_above_hull_meV_per_atom": 45, "magnetic_order": "none"}, "notes_on_the_results": {"notes": ["Without the coupling, neither edge is a threefold level that lies clear of the other bands, so no split-off energy is given.", "Spins at the valence edge: the band's two branches lie within 1 meV of each other. Near Γ they have no splitting that is linear in k, or one with a coefficient under 0.05 eV Å.", "Spins at the conduction edge: the band's two branches lie within 1 meV of each other. Near Γ they have no splitting that is linear in k, or one with a coefficient under 0.05 eV Å. The fit gives about 0.005, which is too small to be resolved here."]}, "run_times": {"this_property": ["r²SCAN single point, 2 runs (12 atoms): 13 s (25 k-points) and 28 s (80 k-points) on 4 vCPUs (Intel Xeon).", "r²SCAN single point with band energies (12 atoms, 25 k-points, bands at 42 k-points): 16 s on 16 vCPUs (Intel Xeon).", "r²SCAN single point with band energies (12 atoms, 25 k-points, bands at 16 k-points): 24 s on 4 vCPUs (Intel Xeon).", "r²SCAN+SOC single point with band energies (12 atoms, 25 k-points, with a search for the band edges over many further k-points): 82 s on 16 vCPUs (Intel Xeon).", "Together these used 30 vCPU-minutes."]}}